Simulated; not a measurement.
{"material": "amorphous SiO₂/largely crystalline HfO₂ with an oxide layer of 50% La and 50% Pa", "family": "dipole layers between amorphous silica and largely crystalline hafnia", "design": {"dopant": "La", "codopant": "Pa", "share": 50}, "added_cations_1e14_per_cm2": {"La": 3.63, "Pa": 3.63}, "method": "Learned potentials made this structure. NEP89 quenched the two films, and PET-MAD relaxed them, and then, with every mass set to 25 u, melted the middle of the stack at 5000 K, held it at 3200 K for 4.5 ps, cooled it to 1400 K in 9 ps and then to 100 K, and relaxed it. r²SCAN at 500 eV (PAW, Γ point, dipole correction) then relaxed it for up to 12 steps, towards 0.12 eV/Å. Atoms tagged 0 stayed where the potentials put them, and those tagged 2 moved as one body. The undoped stacks' and crystalline oxides' values were calculated beforehand in the DFT code, with the same PAW files. A threshold shift is the vacuum step of a blank, which is the same stack with a layer of HfO₂, less this stack's.", "check_against_measurements": "This method missed its check: for six elements, differences between mean shifts were 0.32 V off, where 0.25 was allowed and predicting no change gives 0.44. That supports a large change's direction, and not its size. The other quantities are unchecked. No measured shift was compared for Pa.", "limits": "There is no silicon channel, gate metal or fixed charge, and the layer was put at the interface by hand. The potentials have no explicit long-range electrostatics. PET-MAD's energies favour large dipoles more than r²SCAN's do, so it probably exaggerates differences between layers. The slab's free faces can set its gap. The melt's height is fixed by an assumed volume for each oxide, which the added thickness mostly repeats.", "note": "This is one small glass. Its step scatters from glass to glass by 0.6 to 1.2 V, depending on the layer, so only the mean of many is a prediction. A state's shares are as the DFT code divides it among the atoms, and another division would give other shares.", "zero_of_the_shifts": "The blank only adds HfO₂ to HfO₂, which should shift nothing, yet its vacuum step lies 0.26 ± 0.05 V from that of the stack with no layer, for an unknown cause. So the zero of these shifts is unsure by about that much, and those from the blank were mostly more negative than the measured ones.", "threshold_shift_of_all_cells_V": {"mean": -0.387, "standard_error": 0.07, "cells": 128, "mean_from_the_stack_with_no_layer": -0.122}, "r2SCAN": {"vacuum_step_hafnia_less_silica_eV": -0.321, "slab_gap_eV": 3.027, "highest_filled_state_shares": {"Si": 0.0, "O": 0.95, "Hf": 0.04, "Pa": 0.0, "La": 0.0}, "lowest_empty_state_shares": {"Si": 0.0, "O": 0.15, "Hf": 0.01, "Pa": 0.83, "La": 0.0}, "threshold_shift_V": -0.946, "largest_force_left_eV_per_angstrom": 0.091, "dopants": {"La": {"effective_coordination_number": 5.18, "oxygen_bond_angstrom": 2.402, "share_of_its_oxygens_on_Si": 0.29, "share_of_its_oxygens_on_Hf": 0.47}, "Pa": {"effective_coordination_number": 5.03, "oxygen_bond_angstrom": 2.16, "share_of_its_oxygens_on_Si": 0.12, "share_of_its_oxygens_on_Hf": 0.56}}, "Si_O_Si_bridges": 45, "oxygens_on_one_Si": 6, "O_O_bonds": 0}, "structure_from_the_learned_potentials": {"cell_angstrom": [10.5, 10.5, 30.0], "elements": "Si O Si O O O O O O Si O O Si O O O Si O O O Si O O O Si O O O O O Si O Si Si Si Si Si Si O O O O O Si Si O O O Si O O Si O Si Si O O Si O Si O O O O Si O O O O O Si O O O O Hf O O O O Hf O O Hf O Hf Hf O O O O O Hf O Hf O Hf O Hf Hf Hf O Hf O Hf O Hf O Hf O O Hf O O Hf O Hf O O O O O O Hf Hf Hf Hf O O O O Hf O O O O O O O O O Hf O O O O O O Pa O O O O O O O O O La La Pa O La Pa La O Pa O", "tags": "110101100111101110000000111110101111000111001001001010011001101110010001122221121222121211112112111212122211222112112211121112211222222211112212111111111111111111111111", "positions_angstrom": [[0.392, 3.847, 11.131], [8.397, 0.833, 12.652], [9.562, 9.841, 6.641], [10.142, 7.288, 11.87], [8.583, 8.67, 6.032], [10.243, 0.937, 10.629], [1.902, 1.574, 12.283], [3.155, 3.699, 8.196], [9.185, 4.072, 5.936], [4.792, 4.327, 11.002], [2.219, 0.216, 10.041], [0.781, 9.624, 11.961], [7.793, 8.202, 9.829], [2.905, 9.26, 7.928], [4.028, 8.827, 10.254], [5.677, 3.451, 9.956], [2.655, 9.235, 9.521], [1.441, 1.63, 7.631], [7.373, 2.01, 6.115], [2.531, 6.176, 7.646], [7.741, 3.559, 6.567], [5.068, 5.57, 7.925], [2.299, 7.861, 5.705], [6.284, 1.317, 8.387], [1.201, 0.572, 11.241], [1.204, 3.088, 9.929], [9.282, 8.885, 10.048], [5.763, 5.134, 12.018], [9.753, 2.997, 11.915], [8.574, 0.166, 7.657], [5.192, 9.287, 11.32], [7.752, 3.458, 8.222], [5.782, 8.201, 14.066], [6.847, 2.585, 9.264], [6.828, 5.342, 13.258], [9.003, 1.638, 11.423], [7.122, 0.737, 7.13], [2.515, 6.272, 6.028], [0.587, 4.054, 7.651], [5.734, 6.858, 18.903], [1.807, 6.295, 15.132], [3.79, 5.3, 10.115], [2.121, 0.061, 5.727], [1.067, 1.28, 6.062], [9.105, 6.104, 11.394], [4.037, 5.784, 5.551], [10.129, 0.573, 5.728], [1.406, 8.229, 9.929], [3.575, 5.255, 8.48], [0.416, 9.106, 7.152], [2.569, 0.0, 15.176], [7.108, 8.424, 6.731], [10.085, 5.118, 10.564], [5.492, 5.781, 6.365], [1.964, 9.177, 6.602], [6.652, 8.993, 10.638], [5.091, 0.281, 11.847], [1.657, 3.068, 8.368], [7.347, 8.009, 8.291], [2.547, 3.029, 12.737], [7.965, 6.703, 10.424], [6.373, 9.893, 6.572], [2.801, 3.048, 14.314], [3.952, 3.28, 11.932], [0.125, 8.507, 10.91], [0.985, 2.749, 5.353], [1.237, 5.369, 5.48], [7.797, 2.036, 10.433], [6.233, 7.219, 6.099], [6.572, 4.59, 6.039], [0.334, 4.105, 6.05], [8.345, 5.409, 12.624], [8.044, 1.573, 15.304], [2.358, 8.188, 22.826], [0.595, 3.254, 24.641], [4.107, 7.074, 23.113], [5.853, 5.668, 22.627], [0.608, 1.559, 20.842], [4.064, 1.555, 20.993], [7.611, 0.448, 24.578], [5.859, 5.564, 20.424], [4.103, 3.258, 24.64], [0.602, 0.445, 24.584], [4.101, 1.823, 23.115], [0.899, 3.749, 16.788], [0.607, 7.071, 23.12], [9.17, 5.579, 20.501], [7.599, 3.257, 24.637], [7.48, 4.33, 20.579], [5.837, 1.722, 19.051], [2.335, 9.04, 19.006], [4.187, 4.305, 20.769], [9.35, 4.407, 24.214], [9.711, 3.948, 19.44], [7.621, 2.834, 19.27], [2.346, 0.411, 22.63], [9.307, 0.11, 20.467], [4.401, 5.457, 16.112], [5.85, 0.204, 20.454], [2.349, 4.406, 24.215], [2.332, 0.064, 20.512], [5.851, 2.939, 22.82], [0.484, 8.065, 19.208], [4.1, 5.698, 24.581], [0.597, 1.821, 23.112], [4.113, 8.506, 24.641], [10.19, 7.058, 15.77], [0.672, 6.554, 20.814], [5.852, 4.408, 24.209], [7.607, 8.507, 24.639], [5.858, 8.191, 22.818], [4.168, 8.167, 19.326], [2.013, 3.929, 19.433], [9.35, 5.667, 22.634], [2.532, 5.491, 20.545], [3.537, 3.266, 17.3], [9.36, 9.659, 24.21], [9.361, 8.189, 22.826], [5.239, 2.058, 15.597], [5.513, 9.52, 18.736], [9.635, 9.414, 18.773], [0.612, 8.504, 24.647], [7.535, 6.777, 21.017], [4.022, 2.815, 19.366], [0.544, 2.471, 18.985], [7.602, 1.823, 23.108], [5.86, 9.656, 24.21], [9.491, 5.215, 15.304], [4.114, 9.529, 20.844], [5.854, 0.414, 22.627], [7.598, 5.7, 24.587], [7.607, 7.074, 23.114], [4.104, 0.448, 24.583], [2.348, 2.935, 22.829], [9.356, 0.414, 22.623], [2.343, 5.663, 22.631], [0.153, 1.886, 14.686], [7.571, 1.594, 21.003], [4.111, 6.866, 20.995], [8.649, 8.204, 16.183], [0.601, 5.696, 24.591], [2.358, 9.656, 24.215], [5.66, 4.166, 18.695], [9.349, 2.941, 22.821], [9.134, 1.506, 18.999], [0.843, 7.137, 17.374], [1.508, 4.19, 12.25], [6.779, 4.074, 14.279], [5.637, 3.794, 16.453], [2.938, 6.408, 18.771], [0.479, 1.303, 17.268], [6.57, 6.759, 13.989], [7.563, 9.606, 20.437], [6.772, 9.487, 14.129], [2.487, 1.397, 18.953], [9.286, 6.799, 18.984], [4.606, 8.204, 15.146], [0.579, 9.463, 20.826], [7.551, 8.316, 18.348], [6.15, 1.322, 13.57], [2.422, 5.343, 16.86], [7.804, 3.484, 17.246], [2.594, 8.403, 14.162], [2.023, 1.743, 15.973], [9.109, 10.074, 14.645], [4.928, 8.281, 12.606], [9.261, 3.193, 15.575], [0.304, 8.502, 14.585]]}, "structure_after_r2SCAN": {"cell_angstrom": [10.5, 10.5, 30.0], "elements": "Si O Si O O O O O O Si O O Si O O O Si O O O Si O O O Si O O O O O Si O Si Si Si Si Si Si O O O O O Si Si O O O Si O O Si O Si Si O O Si O Si O O O O Si O O O O O Si O O O O Hf O O O O Hf O O Hf O Hf Hf O O O O O Hf O Hf O Hf O Hf Hf Hf O Hf O Hf O Hf O Hf O O Hf O O Hf O Hf O O O O O O Hf Hf Hf Hf O O O O Hf O O O O O O O O O Hf O O O O O O Pa O O O O O O O O O La La Pa O La Pa La O Pa O", "tags": "110101100111101110000000111110101111000111001001001010011001101110010001122221121222121211112112111212122211222112112211121112211222222211112212111111111111111111111111", "positions_angstrom": [[0.422, 3.802, 11.132], [8.506, 0.643, 12.484], [9.562, 9.841, 6.641], [10.104, 7.25, 11.82], [8.583, 8.67, 6.032], [10.3, 0.923, 10.47], [1.9, 1.536, 12.214], [3.155, 3.699, 8.196], [9.185, 4.072, 5.936], [4.77, 4.294, 10.979], [2.289, 0.136, 10.051], [0.73, 9.61, 11.915], [7.798, 8.146, 9.82], [2.905, 9.26, 7.928], [4.019, 8.646, 10.214], [5.652, 3.421, 9.928], [2.662, 9.153, 9.517], [1.441, 1.63, 7.631], [7.373, 2.01, 6.115], [2.531, 6.176, 7.646], [7.741, 3.559, 6.567], [5.068, 5.57, 7.925], [2.299, 7.861, 5.705], [6.284, 1.317, 8.387], [1.213, 0.53, 11.177], [1.252, 3.075, 9.929], [9.264, 8.866, 10.02], [5.751, 5.105, 11.968], [9.775, 2.92, 11.859], [8.574, 0.166, 7.657], [5.163, 9.113, 11.295], [7.752, 3.458, 8.222], [5.839, 8.057, 13.996], [6.844, 2.58, 9.259], [6.84, 5.215, 13.192], [9.059, 1.561, 11.318], [7.122, 0.737, 7.13], [2.515, 6.272, 6.028], [0.587, 4.054, 7.651], [5.626, 6.72, 18.692], [1.802, 6.065, 15.001], [3.776, 5.292, 10.113], [2.121, 0.061, 5.727], [1.067, 1.28, 6.062], [9.112, 6.034, 11.33], [4.037, 5.784, 5.551], [10.129, 0.573, 5.728], [1.387, 8.177, 9.911], [3.575, 5.255, 8.48], [0.416, 9.106, 7.152], [2.41, -0.259, 15.026], [7.108, 8.424, 6.731], [10.142, 5.074, 10.539], [5.492, 5.781, 6.365], [1.964, 9.177, 6.602], [6.643, 8.884, 10.648], [4.992, 0.095, 11.829], [1.657, 3.068, 8.368], [7.347, 8.009, 8.291], [2.555, 2.959, 12.723], [8.0, 6.624, 10.329], [6.373, 9.893, 6.572], [2.821, 2.91, 14.294], [3.946, 3.237, 11.904], [0.1, 8.474, 10.876], [0.985, 2.749, 5.353], [1.237, 5.369, 5.48], [7.785, 2.018, 10.431], [6.233, 7.219, 6.099], [6.572, 4.59, 6.039], [0.334, 4.105, 6.05], [8.337, 5.306, 12.525], [8.108, 1.357, 15.099], [2.206, 7.984, 22.578], [0.443, 3.051, 24.393], [3.955, 6.871, 22.865], [5.7, 5.464, 22.379], [0.499, 1.377, 20.582], [3.882, 1.363, 20.72], [7.459, 0.244, 24.33], [5.736, 5.396, 20.189], [3.951, 3.055, 24.391], [0.449, 0.242, 24.336], [3.949, 1.62, 22.866], [0.845, 3.516, 16.676], [0.455, 6.868, 22.871], [9.028, 5.423, 20.263], [7.447, 3.054, 24.389], [7.357, 4.155, 20.364], [5.695, 1.554, 18.812], [2.189, 8.849, 18.755], [4.054, 4.125, 20.532], [9.197, 4.204, 23.966], [9.576, 3.793, 19.195], [7.482, 2.665, 19.066], [2.193, 0.207, 22.381], [9.156, -0.074, 20.221], [4.343, 5.254, 15.993], [5.705, 0.018, 20.198], [2.197, 4.203, 23.966], [2.18, -0.113, 20.253], [5.699, 2.735, 22.571], [0.324, 7.896, 18.977], [3.947, 5.495, 24.332], [0.445, 1.617, 22.864], [3.961, 8.303, 24.393], [10.175, 6.802, 15.551], [0.533, 6.372, 20.56], [5.7, 4.205, 23.96], [7.454, 8.304, 24.391], [5.705, 7.987, 22.57], [4.041, 8.004, 19.088], [1.904, 3.78, 19.161], [9.198, 5.464, 22.386], [2.408, 5.317, 20.324], [3.492, 3.053, 17.056], [9.208, 9.456, 23.962], [9.208, 7.985, 22.578], [5.226, 1.796, 15.395], [5.357, 9.374, 18.478], [9.512, 9.263, 18.511], [0.46, 8.3, 24.398], [7.393, 6.592, 20.778], [3.899, 2.651, 19.142], [0.393, 2.314, 18.736], [7.45, 1.62, 22.86], [5.708, 9.453, 23.961], [9.444, 4.979, 15.135], [3.965, 9.349, 20.602], [5.702, 0.211, 22.379], [7.446, 5.496, 24.338], [7.455, 6.87, 22.866], [3.952, 0.244, 24.335], [2.196, 2.732, 22.581], [9.203, 0.21, 22.375], [2.191, 5.459, 22.383], [0.266, 1.799, 14.531], [7.423, 1.396, 20.751], [3.967, 6.685, 20.754], [8.699, 8.029, 15.95], [0.449, 5.492, 24.343], [2.206, 9.453, 23.967], [5.559, 3.989, 18.477], [9.197, 2.738, 22.573], [9.01, 1.349, 18.78], [0.756, 6.807, 17.217], [1.522, 4.145, 12.269], [6.747, 3.907, 14.156], [5.554, 3.57, 16.242], [2.873, 6.222, 18.551], [0.245, 1.178, 16.963], [6.608, 6.607, 13.979], [7.417, 9.424, 20.15], [6.854, 9.318, 13.971], [2.331, 1.227, 18.626], [9.122, 6.658, 18.748], [4.68, 8.112, 15.097], [0.434, 9.275, 20.585], [7.41, 8.166, 18.041], [6.253, 1.145, 13.416], [2.352, 5.134, 16.743], [7.663, 3.254, 17.023], [2.655, 8.153, 14.041], [2.02, 1.496, 15.872], [9.245, 9.881, 14.476], [4.947, 8.072, 12.556], [9.315, 2.942, 15.543], [0.359, 8.224, 14.376]]}, "run_times": ["melt and quench of 2 cells with the learned potential PET-MAD, 64 runs (168 atoms): 1,933 to 6,230 s each on 4 vCPUs (AMD EPYC, Intel Xeon).", "r²SCAN relaxation, 128 runs (168 atoms): 371 to 2,107 s each on 16 vCPUs (AMD EPYC, Intel Xeon).", "HSE06 single point, 4 runs (168 atoms): 621 to 896 s each on 16 vCPUs (AMD EPYC, Intel Xeon)."]}